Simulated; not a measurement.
{"material": "amorphous SiO₂/largely crystalline HfO₂ with an oxide layer of 50% Tm and 50% Zr", "family": "dipole layers between amorphous silica and largely crystalline hafnia", "design": {"dopant": "Tm", "codopant": "Zr", "share": 50}, "added_cations_1e14_per_cm2": {"Tm": 3.63, "Zr": 3.63}, "method": "Learned potentials made this structure. NEP89 quenched the two films, and PET-MAD relaxed them, and then, with every mass set to 25 u, melted the middle of the stack at 5000 K, held it at 3200 K for 4.5 ps, cooled it to 1400 K in 9 ps and then to 100 K, and relaxed it. r²SCAN in our DFT code at 500 eV (PAW, Γ point, dipole correction) then relaxed it for up to 12 steps, towards 0.12 eV/Å. Atoms tagged 0 stayed where the potentials put them, and those tagged 2 moved as one body. The undoped stacks' and crystalline oxides' values were calculated beforehand in our DFT code, with the same PAW files. A threshold shift is the vacuum step of a blank, which is the same stack with a layer of HfO₂, less this stack's. The learned potential is poor for open 4f shells, so it melted Lu in place of Tm, and only the DFT relaxation tells the two apart. There Tm is trivalent, with its 4f electrons held in the core, so their levels are left out of the gap.", "check_against_measurements": "This method missed its check: for six elements, differences between mean shifts were 0.32 V off, where 0.25 was allowed and predicting no change gives 0.44. That supports a large change's direction, and not its size. The other quantities are unchecked. No measured shift was compared for Tm. No measured shift was compared for Zr.", "limits": "There is no silicon channel, gate metal or fixed charge, and the layer was put at the interface by hand. The potentials have no explicit long-range electrostatics. PET-MAD's energies favour large dipoles more than r²SCAN's do, so it probably exaggerates differences between layers. The slab's free faces can set its gap. The melt's height is fixed by an assumed volume for each oxide, which the added thickness mostly repeats.", "note": "This is one small glass. Its step scatters from glass to glass by 0.6 to 1.2 V, depending on the layer, so only the mean of many is a prediction. A state's shares are as our DFT code divides it among the atoms, and another division would give other shares.", "caution": "Some of these results are doubtful; see the notes after them.", "zero_of_the_shifts": "The blank only adds HfO₂ to HfO₂, which should shift nothing, yet its vacuum step lies 0.26 ± 0.05 V from that of the stack with no layer, for an unknown cause. So the zero of these shifts is unsure by about that much, and those from the blank were mostly more negative than the measured ones. This layer's mean shift is negative from the blank and positive from the stack with no layer, so the calculation doesn't show which way it moves a threshold.", "threshold_shift_of_all_cells_V": {"mean": -0.135, "standard_error": 0.071, "cells": 128, "mean_from_the_stack_with_no_layer": 0.13}, "r2SCAN": {"vacuum_step_hafnia_less_silica_eV": -1.583, "slab_gap_eV": 4.497, "highest_filled_state_shares": {"O": 0.95, "Si": 0.0, "Hf": 0.03, "Tm": 0.01, "Zr": 0.01}, "lowest_empty_state_shares": {"O": 0.4, "Si": 0.0, "Hf": 0.59, "Tm": 0.0, "Zr": 0.0}, "threshold_shift_V": -0.416, "largest_force_left_eV_per_angstrom": 0.106, "dopants": {"Tm": {"effective_coordination_number": 5.13, "oxygen_bond_angstrom": 2.196, "share_of_its_oxygens_on_Si": 0.52, "share_of_its_oxygens_on_Hf": 0.67}, "Zr": {"effective_coordination_number": 4.63, "oxygen_bond_angstrom": 2.03, "share_of_its_oxygens_on_Si": 0.41, "share_of_its_oxygens_on_Hf": 0.47}}, "Si_O_Si_bridges": 39, "oxygens_on_one_Si": 18, "O_O_bonds": 0}, "HSE06_on_that_structure": {"vacuum_step_hafnia_less_silica_eV": -1.704, "slab_gap_eV": 5.563}, "structure_from_the_learned_potentials": {"cell_angstrom": [10.5, 10.5, 29.0], "elements": "O O O O Si O O Si O O O Si O O Si O O Si O O O O O O O O O O Si O Si O Si O O Si O Si O O O O Si O Si O O Si O O Si Si Si O O Si O O O O O Si Si O Si Si O Si Si Si O O O O O O O O O O O Hf Hf O Hf Hf O O O O O O O O O O O O O Hf O Hf O Hf O O O Hf O O O O Hf O O O O O Hf O Hf O Hf Hf Hf Hf Hf Hf Hf Hf O O O Hf Hf O O Hf O O O Hf O Hf O O Tm O Tm O Zr O O O O O Zr Tm O O Tm O O Zr O Zr", "tags": "1011110101001111001100110100100110001000100101010101011100000001010010011121111122212121112221212222221212111222111122121121111121221222222211121111111111111111111111", "positions_angstrom": [[1.164, 1.91, 9.984], [8.316, 8.392, 5.525], [4.53, 3.552, 11.744], [0.59, 9.963, 12.853], [0.254, 8.886, 16.367], [4.556, 5.217, 17.842], [6.318, 6.711, 5.347], [4.55, 1.965, 12.03], [1.421, 1.264, 5.601], [6.152, 9.458, 10.343], [6.534, 1.057, 6.026], [5.37, 5.598, 6.038], [3.65, 9.642, 10.228], [4.303, 5.318, 9.799], [7.478, 9.097, 11.206], [1.295, 4.443, 10.917], [9.181, 1.003, 5.667], [1.27, 0.757, 8.898], [0.956, 5.102, 14.174], [0.016, 2.509, 12.161], [0.269, 9.429, 5.802], [5.67, 9.144, 5.834], [7.401, 7.611, 11.908], [3.029, 7.476, 8.979], [2.613, 5.385, 7.642], [6.438, 5.31, 11.341], [7.86, 4.992, 8.203], [8.038, 2.604, 7.384], [4.844, 5.066, 11.322], [3.978, 0.631, 5.802], [2.709, 4.539, 6.258], [8.878, 5.979, 10.32], [2.418, 8.664, 9.9], [3.137, 3.019, 6.555], [5.168, 0.045, 8.099], [8.206, 8.943, 8.426], [1.268, 9.718, 9.44], [0.126, 0.5, 6.184], [1.202, 4.577, 5.665], [2.591, 0.856, 7.971], [3.031, 1.514, 12.428], [9.595, 8.329, 7.847], [6.825, 8.054, 6.108], [3.953, 6.0, 12.354], [2.78, 1.459, 6.47], [5.007, 1.285, 10.603], [8.992, 4.563, 5.863], [7.861, 6.056, 11.625], [10.44, 6.802, 5.873], [0.206, 7.421, 15.727], [10.389, 5.257, 6.346], [1.075, 8.459, 12.717], [3.793, 6.082, 8.482], [7.847, 10.074, 12.396], [9.568, 3.548, 9.82], [4.662, 4.734, 16.184], [3.939, 5.173, 5.37], [8.042, 10.459, 7.86], [7.034, 8.044, 7.737], [0.086, 0.824, 7.797], [4.993, 6.322, 7.439], [9.786, 8.22, 6.232], [7.77, 4.099, 6.853], [8.537, 8.959, 9.991], [9.235, 4.966, 9.072], [4.994, 10.402, 9.745], [6.305, 4.276, 6.195], [5.329, 0.082, 6.476], [0.365, 3.157, 10.71], [7.97, 1.132, 6.748], [10.423, 5.112, 7.98], [1.694, 7.954, 11.208], [7.293, 3.773, 19.228], [7.439, 0.194, 19.269], [5.919, 7.066, 23.599], [1.664, 9.624, 16.561], [10.133, 8.672, 17.947], [4.748, 1.655, 17.923], [0.002, 0.013, 19.981], [2.69, 9.025, 18.952], [8.681, 1.814, 21.837], [1.961, 8.811, 23.225], [4.548, 0.062, 22.126], [8.034, 7.258, 15.32], [9.795, 3.564, 22.126], [6.074, 5.369, 19.452], [5.96, 5.309, 21.643], [5.868, 8.566, 14.619], [6.945, 6.137, 17.684], [7.322, 7.215, 19.913], [8.361, 7.06, 23.651], [3.109, 0.062, 23.65], [3.432, 5.312, 21.838], [9.809, 1.65, 17.895], [0.668, 7.064, 23.597], [2.231, 1.348, 18.366], [5.919, 3.562, 23.601], [0.711, 8.81, 21.64], [3.109, 3.562, 23.653], [1.961, 5.312, 23.225], [8.36, 0.061, 23.649], [7.213, 8.811, 23.227], [1.97, 3.57, 19.997], [1.961, 1.81, 23.225], [5.051, 8.877, 17.881], [0.709, 5.312, 21.639], [3.873, 7.457, 16.296], [0.852, 8.723, 19.589], [7.197, 0.309, 15.619], [3.432, 1.813, 21.837], [8.683, 8.811, 21.836], [8.681, 5.313, 21.835], [6.203, 7.571, 16.333], [2.334, 8.032, 13.614], [4.85, 3.572, 19.938], [10.083, 7.121, 20.038], [8.36, 3.563, 23.653], [5.959, 1.804, 21.643], [3.571, 7.297, 18.233], [0.709, 1.803, 21.641], [6.126, 1.881, 19.345], [4.728, 7.017, 19.899], [7.212, 1.81, 23.227], [8.636, 7.171, 18.442], [6.228, 9.065, 19.539], [0.666, 5.099, 19.5], [0.677, 1.91, 19.485], [9.573, 6.092, 14.576], [4.546, 3.563, 22.129], [8.347, 0.265, 17.335], [3.109, 7.061, 23.651], [5.96, 8.81, 21.643], [4.965, 0.096, 20.037], [9.798, 0.063, 22.124], [7.212, 5.312, 23.227], [3.432, 8.812, 21.836], [0.669, 3.564, 23.595], [4.547, 7.064, 22.126], [5.919, 0.063, 23.599], [0.668, 0.062, 23.597], [7.37, 2.053, 17.473], [8.862, 3.489, 17.85], [9.503, 4.317, 15.896], [9.798, 7.062, 22.124], [1.136, 2.043, 14.951], [5.47, 1.672, 13.342], [1.72, 5.841, 12.312], [5.357, 5.866, 15.264], [3.292, 3.294, 18.375], [7.52, 8.756, 17.622], [5.601, 1.532, 15.331], [1.824, 6.591, 18.841], [0.967, 3.795, 17.782], [9.5, 5.406, 18.285], [9.568, 9.871, 15.785], [8.538, 5.486, 12.969], [1.23, 1.327, 13.13], [7.923, 9.265, 14.292], [4.031, 0.444, 15.655], [9.836, 3.444, 19.919], [4.198, 7.377, 14.122], [10.451, 7.31, 12.952], [3.096, 4.246, 16.088], [1.051, 3.821, 15.718], [5.537, 3.422, 15.951], [3.365, 10.446, 17.452]]}, "structure_after_r2SCAN": {"cell_angstrom": [10.5, 10.5, 29.0], "elements": "O O O O Si O O Si O O O Si O O Si O O Si O O O O O O O O O O Si O Si O Si O O Si O Si O O O O Si O Si O O Si O O Si Si Si O O Si O O O O O Si Si O Si Si O Si Si Si O O O O O O O O O O O Hf Hf O Hf Hf O O O O O O O O O O O O O Hf O Hf O Hf O O O Hf O O O O Hf O O O O O Hf O Hf O Hf Hf Hf Hf Hf Hf Hf Hf O O O Hf Hf O O Hf O O O Hf O Hf O O Tm O Tm O Zr O O O O O Zr Tm O O Tm O O Zr O Zr", "tags": "1011110101001111001100110100100110001000100101010101011100000001010010011121111122212121112221212222221212111222111122121121111121221222222211121111111111111111111111", "positions_angstrom": [[1.127, 1.842, 10.053], [8.316, 8.392, 5.525], [4.789, 3.555, 11.672], [0.657, 9.97, 12.615], [0.672, 8.704, 16.109], [4.968, 5.149, 17.464], [6.318, 6.711, 5.347], [4.796, 1.964, 11.976], [1.421, 1.264, 5.601], [6.108, 9.278, 10.33], [6.534, 1.057, 6.026], [5.37, 5.598, 6.038], [3.651, 9.709, 10.211], [4.315, 5.289, 9.773], [7.5, 9.126, 11.16], [1.365, 4.44, 10.718], [9.181, 1.003, 5.667], [1.27, 0.757, 8.898], [1.261, 5.051, 13.9], [0.117, 2.638, 12.19], [0.269, 9.429, 5.802], [5.67, 9.144, 5.834], [7.637, 7.672, 11.963], [3.093, 7.507, 8.937], [2.613, 5.385, 7.642], [6.561, 5.451, 11.214], [7.86, 4.992, 8.203], [8.038, 2.604, 7.384], [4.996, 5.078, 11.244], [3.978, 0.631, 5.802], [2.709, 4.539, 6.258], [8.98, 6.066, 10.25], [2.462, 8.693, 9.834], [3.137, 3.019, 6.555], [5.168, 0.045, 8.099], [8.206, 8.943, 8.426], [1.282, 9.703, 9.391], [0.126, 0.5, 6.184], [1.202, 4.577, 5.665], [2.591, 0.856, 7.971], [3.249, 1.537, 12.271], [9.595, 8.329, 7.847], [6.825, 8.054, 6.108], [4.102, 6.017, 12.254], [2.78, 1.459, 6.47], [5.242, 1.241, 10.565], [8.992, 4.563, 5.863], [8.008, 6.104, 11.577], [10.44, 6.802, 5.873], [0.524, 7.155, 15.701], [10.389, 5.257, 6.346], [1.206, 8.477, 12.625], [3.793, 6.082, 8.482], [7.852, 10.195, 12.255], [9.539, 3.554, 9.843], [5.081, 4.65, 15.806], [3.939, 5.173, 5.37], [8.042, 10.459, 7.86], [7.034, 8.044, 7.737], [0.086, 0.824, 7.797], [4.993, 6.322, 7.439], [9.786, 8.22, 6.232], [7.77, 4.099, 6.853], [8.564, 8.992, 9.969], [9.235, 4.966, 9.072], [5.054, 10.367, 9.732], [6.305, 4.276, 6.195], [5.329, 0.082, 6.476], [0.374, 3.185, 10.685], [7.97, 1.132, 6.748], [10.423, 5.112, 7.98], [1.771, 7.93, 11.118], [7.771, 3.616, 18.888], [7.944, 0.071, 18.926], [6.447, 6.939, 23.216], [2.09, 9.396, 16.363], [10.46, 8.706, 17.667], [5.264, 1.487, 17.485], [0.494, -0.09, 19.636], [3.19, 8.878, 18.72], [9.21, 1.687, 21.453], [2.49, 8.684, 22.842], [5.076, -0.064, 21.743], [8.409, 7.137, 15.114], [10.323, 3.437, 21.742], [6.56, 5.235, 19.067], [6.488, 5.182, 21.26], [6.281, 8.487, 14.38], [7.394, 5.977, 17.328], [7.823, 7.071, 19.528], [8.889, 6.933, 23.268], [3.637, -0.065, 23.266], [3.96, 5.186, 21.454], [10.283, 1.508, 17.544], [1.196, 6.937, 23.214], [2.738, 1.221, 18.009], [6.447, 3.435, 23.217], [1.239, 8.683, 21.257], [3.637, 3.435, 23.27], [2.489, 5.185, 22.842], [8.888, -0.066, 23.266], [7.742, 8.684, 22.843], [2.465, 3.47, 19.586], [2.49, 1.683, 22.842], [5.514, 8.709, 17.586], [1.238, 5.186, 21.256], [4.23, 7.438, 16.024], [1.306, 8.617, 19.212], [7.681, 0.156, 15.318], [3.96, 1.686, 21.453], [9.212, 8.684, 21.453], [9.209, 5.186, 21.452], [6.571, 7.46, 16.037], [2.503, 8.152, 13.493], [5.334, 3.425, 19.534], [10.56, 7.003, 19.649], [8.888, 3.437, 23.27], [6.488, 1.677, 21.26], [4.004, 7.146, 17.953], [1.237, 1.676, 21.258], [6.627, 1.743, 18.967], [5.215, 6.852, 19.566], [7.74, 1.683, 22.844], [9.11, 7.034, 18.034], [6.748, 8.935, 19.176], [1.123, 4.981, 19.125], [1.171, 1.782, 19.101], [9.851, 5.926, 14.416], [5.074, 3.436, 21.746], [8.856, 0.083, 16.989], [3.637, 6.935, 23.267], [6.488, 8.683, 21.26], [5.462, -0.02, 19.642], [10.326, -0.064, 21.741], [7.74, 5.185, 22.844], [3.96, 8.685, 21.453], [1.197, 3.437, 23.212], [5.075, 6.937, 21.743], [6.447, -0.064, 23.216], [1.196, -0.065, 23.214], [7.832, 1.892, 17.11], [9.317, 3.333, 17.509], [9.876, 4.146, 15.596], [10.326, 6.936, 21.741], [1.506, 1.921, 14.7], [5.708, 1.667, 13.272], [1.913, 5.85, 12.071], [5.658, 5.833, 14.882], [3.786, 3.153, 17.974], [7.94, 8.63, 17.295], [6.066, 1.402, 15.237], [2.22, 6.492, 18.416], [1.399, 3.662, 17.419], [9.932, 5.246, 17.956], [10.056, 9.68, 15.407], [8.73, 5.406, 12.826], [1.411, 1.309, 12.86], [8.372, 9.098, 13.961], [4.526, 0.17, 15.383], [10.333, 3.307, 19.559], [4.448, 7.501, 13.91], [10.574, 7.362, 12.935], [3.53, 4.104, 15.708], [1.476, 3.724, 15.398], [6.021, 3.379, 15.688], [3.851, 10.25, 17.166]]}, "notes_on_the_results": {"known_limit": "Where our DFT code holds a lanthanide's 4f shell in the core, it uses pslibrary's PAW files with an added f projector. That projector was set by agreement with VASP, so a repeat in VASP isn't wholly independent. "}, "run_times": ["melt and quench of 2 cells with the learned potential PET-MAD, 64 runs (166 atoms): 2,627 to 6,850 s each on 4 vCPUs (AMD EPYC, Intel Xeon).", "r²SCAN relaxation in our DFT code, 128 runs (166 atoms): 137 to 1,995 s each on 16 vCPUs (AMD EPYC, Intel Xeon).", "HSE06 single point in our DFT code, 4 runs (166 atoms): 693 to 1,357 s each on 16 vCPUs (AMD EPYC, Intel Xeon)."]}